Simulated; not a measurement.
{"formula": "Mn2V3O8", "space_group": "C2/m", "property": "effective masses", "method": {"name": "r²SCAN+U without spin–orbit coupling or phonons, as the bare bands' conductivity masses, averaged over each edge's carriers at 300 K", "program": "The DFT code and BoltzTraP2 26.3.1"}, "notes": ["A carrier's mass is the harmonic mean over directions.", "The distance to the next band is the least at one k-point, among the states within 0.1 eV of the edge.", "The masses are averaged over magnetic domains.", "The moments are held in their order, which a real crystal may have lost at 300 K. Another order, even of nearly the same energy, can halve or double a heavy mass.", "Values are capped at 50 mₑ. A heavier mass is only rough, and the interpolation's noise can make it far too light.", "These masses can depend strongly on the U, and with the same U two codes differed by a quarter in one of our tests. Real carriers in such a crystal may hop as small polarons, which are left out.", "The remaining notes are on the crystal's structure and ground state.", "In our tests on oxides, the gap in r²SCAN with a U missed measured ones by 0.5 eV on average, and was about as often too wide as too narrow.", "r²SCAN+U can choose the wrong magnetic order, or give one to a crystal that really has none."], "caution": "Some of these results are doubtful; see the notes after them.", "values": {"electron_mass_mₑ": 7.7, "electron_masses_by_direction_mₑ": {"along c": 2.9, "along b": 26, "normal to the bc plane": "over 50"}, "electron_density_of_states_mass_mₑ": 8.3, "effective_density_of_conduction_states_at_300_K_per_cm3": 6e+20, "distance_to_the_next_conduction_band_of_its_spin_eV": 0.22, "hole_mass_mₑ": 5.1, "hole_masses_by_direction_mₑ": {"normal to the ab plane": 3.6, "along a": 5.7, "along b": 7.2}, "hole_density_of_states_mass_mₑ": 7.8, "effective_density_of_valence_states_at_300_K_per_cm3": 5.5e+20, "distance_to_the_next_valence_band_of_its_spin_eV": 0.01}, "structure": {"cell": {"a": 10.594, "b": 5.975, "c": 4.832, "beta": 111.08}, "sites": [["Mn", "4i", 0.2763, 0, 0.8408], ["V", "2a", 0, 0, 0], ["V", "4h", 0, 0.2732, 0.5], ["O", "4i", 0.1025, 0, 0.3977], ["O", "4i", 0.3945, 0, 0.5764], ["O", "8j", 0.1128, 0.2244, 0.8907]], "relaxed_in": "r²SCAN+U (U = 1.7 eV on Mn and 1 eV on V)", "starting_structure": "a calculated one from the Alexandria database"}, "ground_state": {"method": "r²SCAN+U", "program": "dft", "energy_above_hull_meV_per_atom": 27, "magnetic_order": "antiferromagnetic"}, "notes_on_the_results": {"notes": ["Electrons: 2.93 mₑ along c, 25.9 along b and 130 normal to the bc plane, with a harmonic mean of 7.74. Their density-of-states mass, with all bands and valleys, is 8.34 mₑ. At the edge's own wavevector, the next band of its spin lies 0.47 eV higher. Among the states within 0.1 eV of the edge, that vertical distance falls to about 0.22 eV.", "The gap of these bands, 0.96 eV, is well under HSE06's, 2.20, but HSE06 can overstate the gaps of such compounds, so either may be the nearer.", "The magnetic cell is twice as large as the crystal's primitive cell. That folds the bands, so the next band can be the same one, brought from another wavevector."], "on_the_method": {"known_error": "We have no test on magnets or on bands as narrow as its electrons' and holes', whose masses depend strongly on the functional and the U, and whose real carriers often hop as small polarons."}}, "run_times": {"this_property": ["r²SCAN+U single point with band energies, 4 runs (26 atoms, 144 k-points, spin-polarised): from 58 s (bands at 99 k-points) to 91 s (bands at 290 k-points) on 16 vCPUs (AMD EPYC), summing to 5.0 min.", "BoltzTraP2, band interpolation and Boltzmann transport (26 atoms, 12 bands, 349 irreducible k-points): 5 s on 4 vCPUs (AMD EPYC).", "Together these used 80 vCPU-minutes."]}}